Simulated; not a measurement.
{"formula": "BaMg2F6", "space_group": "P4/mmm", "property": "orbital make-up of the electronic states", "method": {"name": "r²SCAN, with Löwdin's projections of the states", "program": "our DFT code", "known_error": "In our tests on 61 crystals, our DFT code and VASP agreed within 0.05 eV on a centre and 1 point on a share nine times in ten, but another choice of orbitals often changes a share by 10 to 60% of itself, and typically moves a centre by 0.1 eV, or by 0.3 for an early metal's d and 0.7 for a metal's p."}, "notes": ["Our DFT code projects the states on free atoms' orbitals, made orthogonal by Löwdin's method, and our own script averages over energy, so counts and shares are approximate.", "A shell's centre is the mean energy of the middle 80% of its filled states, over all its element's atoms, and its marks are the means around their 10% and 90% points. Its count includes its share of the bonds, so a formally empty shell has one too.", "What a shell has below the lowest energy that is counted, as in the 2s bands of N, O and F, is left out, so its count can be short.", "Energies are from the valence-band top, and states are counted down to −12 eV, or −17 for Ba 5p. A shell may have gaps between its marks, so its centre is a mean and needn't be a level. Weight in a distant band can pull a mark far out, and the centre too.", "The shares of the highest filled and the lowest empty state are means over any states that are degenerate with them. Those within 0.3 eV can differ, since a flatter band nearby can outweigh that state.", "The empty d shell of Ba is projected on for the shares, and not for the counts.", "The d shell of Ba is wide enough to take in part of the neighbours' states, so its weight in the filled states can be too high.", "These states are calculated without spin–orbit coupling, which would split Ba 5p.", "The remaining notes are on the crystal's structure and ground state.", "The gap of a halide in r²SCAN is typically 25 to 35% too narrow, by our tests."], "caution": "Some of these results are doubtful; see the notes after them.", "structure": {"cell": {"a": 3.951, "c": 8.314}, "sites": [["Ba", "1a", 0, 0, 0], ["Mg", "2h", 0.5, 0.5, 0.2761], ["F", "1c", 0.5, 0.5, 0], ["F", "1d", 0.5, 0.5, 0.5], ["F", "4i", 0, 0.5, 0.2277]], "relaxed_in": "r²SCAN", "starting_structure": "a calculated one, made by putting other elements into a structure from the Materials Project or the Crystallography Open Database and relaxing it with the learned potential PET-OMat"}, "values": {"filled_shells": {"Ba 5p": {"electrons_per_atom": 5.9, "centre_eV": -8.34, "lower_mark_eV": -8.6, "upper_mark_eV": -6.5}, "F 2p": {"electrons_per_atom": 5.8, "centre_eV": -1.26, "lower_mark_eV": -2.7, "upper_mark_eV": -0.2}}, "shares_within_0.3_eV_of_the_valence_band_top_percent": {"F 2p": 99, "the rest": 1}, "shares_within_0.3_eV_of_the_conduction_band_bottom_percent": {"Ba 5d": 8, "F 2p": 2, "the rest": 90}, "shares_of_the_highest_filled_state_percent": {"F 2p": 99, "the rest": 1}, "shares_of_the_lowest_empty_state_percent": {"Ba 5d": 6, "the rest": 93}}, "ground_state": {"method": "r²SCAN", "program": "our DFT code", "energy_above_hull_meV_per_atom": 44, "magnetic_order": "none"}, "notes_on_the_results": {"notes": ["The highest energy at which Ba 5p holds most of the states is −8.04 eV, and the next band begins 4.10 eV above that.", "The rest of the states lies in shells that aren't named, such as most elements' outer s, or in no orbital, as between the atoms. At the conduction-band bottom it is so large that the named shells are a poor description. Most metals' empty p shells aren't projected on, so their neighbours' counts and shares take in part of that weight."]}, "run_times": {"this_property": ["Our DFT code, r²SCAN single point with density of states, 2 runs (9 atoms, 147 k-points, 1,372-point k-mesh for the density of states): 7 s each on 16 vCPUs (AMD EPYC).", "Of these, the runs added for the analysis of the shells (methods run: r²SCAN) used 1.9 vCPU-minutes.", "Of these, the runs added for the analysis of the band edges (methods run: r²SCAN) used 1.9 vCPU-minutes.", "A calculation may also rest on runs that weren't added for it."]}}